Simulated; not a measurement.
{"formula": "La2Pt2Sn", "space_group": "P4/mbm", "property": "Mössbauer parameters", "of": {"nucleus": "119Sn"}, "method": {"name": "r²SCAN", "program": "dft", "known_error": "In our tests its isomer shifts missed 27 measured ones by 0.12 mm/s on average, and its splittings were typically a quarter off, and too large for tin(II)."}, "notes": ["The parameters are for atoms at rest. Velocities are for the γ ray of 23.87 keV. The splitting has the sign of eQVzz, for the excited level's tabulated quadrupole moment Q of −132 mb (Stone, IAEA, INDC(NDS)-0833, 2021).", "The isomer shift is against CaSnO₃ or SnO₂, from the density at the nucleus by a straight line that is fitted to the measured shifts of 27 sites. How well it ranks similar crystals hasn't been tested.", "Spin–orbit coupling is left out, which can move the gradients at and beside Pt and Sn. In our tests it moved some heavy elements' by next to nothing, and Bi's in Bi₂Se₃ by over half."], "structure": {"cell": {"a": 7.937, "c": 3.93}, "sites": [["La", "4g", 0.1752, 0.6752, 0], ["Pt", "4h", 0.3713, 0.8713, 0.5], ["Sn", "2b", 0, 0, 0.5]], "relaxed_in": "r²SCAN", "starting_structure": "a calculated one from the Alexandria database"}, "values": {"sites": {"Sn": {"isomer_shift_mm_per_s": 2.08, "quadrupole_splitting_mm_per_s": -0.23, "Vzz_1e21_V_per_m2": 2.72, "asymmetry": 0, "Vzz_axis": "along c"}}}, "ground_state": {"method": "r²SCAN", "program": "dft", "energy_above_hull_meV_per_atom": 15, "magnetic_order": "none"}, "notes_on_the_results": {"notes": ["By Löwdin's projections, Sn's valence shell holds 1.48 s and 2.80 p electrons, of which the p orbital along the axis of Vzz holds 0.90 electrons, and the two across it 0.95 each on average. These counts move charge from anions to cations, so they compare only between sites with like neighbours, and to about 0.03 electron. In our tests an imbalance of under 0.2 electron followed the gradient poorly. In a few test crystals an s electron was worth about +3.6 mm/s of shift, and a p electron −0.4."]}, "run_times": {"this_property": ["r²SCAN single point with electric field gradients (10 atoms, 1,584 k-points): 18 s on 16 vCPUs (AMD EPYC).", "r²SCAN single point with electric field gradients (10 atoms, 704 k-points): 33 s on 4 vCPUs (AMD EPYC).", "r²SCAN single point (10 atoms, 350 k-points): 35 s on 4 vCPUs (AMD EPYC).", "Together these used 9.3 vCPU-minutes."]}}